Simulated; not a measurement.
{"formula": "AgGeF5", "space_group": "C2/c", "property": "band gap under pressure", "method": {"name": "r²SCAN, from cells of slightly less and more volume with the shape and atoms relaxed, at 0 K", "program": "dft", "known_error": "In our tests of r²SCAN on nine mostly stiff crystals without moments, the gap's dE/d ln V was on average 1.0 eV from the measured one and its dE/dP 7 meV per GPa, though a soft crystal's error per GPa can be many times that."}, "notes": ["The remaining notes are on the crystal's structure and ground state.", "r²SCAN puts Cu's and Ag's filled d levels too high, so such a compound's gap is typically 1 to 2 eV too narrow, and can close."], "caution": "Some of these results are doubtful; see the notes after them.", "structure": {"cell": {"a": 8.733, "b": 6.578, "c": 7.497, "beta": 112.84}, "sites": [["Ag", "4e", 0, 0.478, 0.25], ["Ge", "4a", 0, 0, 0], ["F", "4e", 0, 0.0503, 0.25], ["F", "8f", 0.0639, 0.2563, -0.0023], ["F", "8f", 0.2082, 0.079, 0.6064]], "relaxed_in": "r²SCAN", "starting_structure": "a calculated one from the Open Quantum Materials Database"}, "values": {"gap_slope_with_pressure_meV_per_GPa": 44.3, "gap_slope_with_log_volume_eV": -0.91, "least_direct_gap_slope_with_log_volume_eV": -1.03, "hydrostatic_bulk_modulus_GPa": 20.6}, "ground_state": {"method": "r²SCAN", "program": "dft", "energy_above_hull_meV_per_atom": 18, "band_gap_eV": 2.57, "magnetic_order": "none"}, "notes_on_the_results": {"notes": ["With 2% less and more volume (steps of 0.02 in ln V), and the shape and atoms relaxed, the pressure changes by +0.45 and −0.37 GPa, which is a bulk modulus of 20.6 GPa. Each 1% of volume changes a by 0.39%, b by 0.44% and c by 0.14%, and the angles too.", "The r²SCAN gap changes by +18 meV when squeezed and by −19 meV when stretched, so dE/d ln V is −0.91 eV and dE/dP is 44.3 meV per GPa.", "The least direct gap changes by +17 meV when squeezed and by −24 meV when stretched, so its dE/d ln V is −1.03 eV and its dE/dP is 50.0 meV per GPa.", "A small strain leads to a lower energy, so the structure may be unstable, and these results are for it with its symmetry kept.", "A slope of under 1 eV in the volume is within the method's error, so even its sign is unsure.", "The remaining notes are on the crystal's structure and ground state.", "The crystal lies 18 meV per atom above another structure of this formula, one from Alexandria in space group C2/c too but with its atoms arranged differently."]}, "run_times": {"this_property": ["r²SCAN relaxation in a fixed cell, 9 runs (14 atoms, 196 k-points): from 10 s (2 steps) to 21 s (4 steps) on 16 vCPUs (AMD EPYC), summing to 2.2 min.", "r²SCAN single point with band energies, 3 runs (14 atoms, 48 k-points, bands at 43 k-points): 12 to 13 s each on 4 vCPUs (AMD EPYC), summing to 37 s.", "Together these used 37 vCPU-minutes."]}}